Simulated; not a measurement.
{"material": "amorphous Ge₂₇Se₇₃", "nominal_atomic_percent": {"Ge": 27.0, "Se": 73.0}, "how_its_cells_were_made": "A learned potential (a NEP) cooled 6 melts of about 100 atoms (starting temperature 1200 K) at 0.7 K/ps, under 0.3 GPa, and another, PET-MAD, annealed them. VASP, in r²SCAN+rVV10 without spin, then relaxed each glass's atoms and volume at 0 K. The melts were cooled under a load, which was chosen to bring six trial glasses near their measured densities. So fast a quench leaves more disorder than a real glass has, and the composition may really crystallise or unmix.", "cell": "Number 4 of 6. One cell's values scatter about the glass's.", "atoms_in_the_cell": {"Ge": 27, "Se": 73}, "structure": {"method": "A learned potential's quench, last relaxed in r²SCAN+rVV10 by our DFT code.", "cubic_cell_side_angstrom": 14.485, "positions_angstrom": {"Ge": [[11.31, 7.77, 6.0], [2.01, 7.23, 9.69], [7.78, 14.39, 6.91], [0.61, 2.71, 1.2], [3.87, 8.22, 0.56], [10.41, 1.79, 5.83], [12.03, 11.91, 0.18], [2.67, 14.04, 10.54], [10.86, 8.97, 12.73], [9.25, 2.46, 9.06], [11.02, 4.67, 4.51], [1.63, 13.62, 1.82], [8.62, 5.44, 7.29], [13.8, 5.36, 0.04], [3.04, 5.38, 6.66], [4.74, 14.2, 2.25], [6.31, 4.3, 14.31], [6.13, 11.0, 0.76], [13.82, 13.4, 11.8], [7.04, 2.6, 11.92], [8.8, 10.99, 7.59], [3.73, 9.62, 7.74], [1.58, 2.52, 8.35], [5.69, 11.8, 6.06], [1.05, 10.84, 9.71], [2.76, 3.1, 4.04], [8.51, 9.89, 11.03]], "Se": [[11.92, 2.49, 4.15], [9.92, 13.02, 2.09], [4.02, 4.97, 14.23], [11.88, 0.12, 11.9], [5.35, 7.87, 2.39], [7.29, 2.06, 7.79], [8.94, 7.36, 5.95], [10.6, 5.85, 2.5], [2.84, 11.7, 10.99], [0.72, 11.39, 1.86], [7.33, 4.92, 12.22], [14.19, 0.53, 1.55], [1.12, 1.63, 5.02], [13.7, 12.29, 9.68], [5.64, 14.14, 5.95], [11.14, 9.69, 0.46], [4.98, 14.46, 10.9], [2.91, 2.77, 1.71], [0.52, 8.75, 10.75], [2.15, 5.22, 11.0], [0.62, 10.69, 4.2], [9.31, 14.37, 5.06], [6.46, 5.56, 8.22], [7.43, 12.11, 13.6], [5.12, 11.43, 8.31], [1.16, 0.45, 12.11], [9.68, 4.83, 9.31], [10.7, 13.81, 14.18], [2.01, 0.16, 8.33], [4.16, 8.2, 9.6], [1.3, 6.75, 7.49], [6.65, 11.26, 11.57], [7.19, 8.98, 1.43], [11.16, 11.06, 7.12], [8.3, 13.01, 8.76], [8.92, 3.78, 5.47], [2.23, 5.37, 4.44], [0.35, 3.49, 13.48], [6.52, 12.66, 2.45], [3.69, 3.39, 7.73], [8.69, 8.02, 12.46], [5.9, 1.81, 2.71], [3.96, 11.0, 4.67], [4.38, 8.83, 5.59], [13.97, 8.71, 3.84], [12.18, 12.35, 2.5], [13.86, 4.48, 2.26], [12.38, 7.22, 12.01], [8.99, 1.46, 11.19], [1.53, 10.51, 7.44], [0.29, 7.54, 14.24], [4.43, 7.0, 13.08], [0.52, 3.84, 10.06], [9.37, 4.04, 1.62], [12.45, 5.69, 6.08], [5.27, 6.18, 6.26], [8.15, 9.08, 8.84], [14.04, 11.63, 13.39], [0.02, 2.96, 6.61], [3.9, 10.55, 0.09], [11.21, 1.56, 8.06], [10.68, 10.83, 11.25], [3.42, 13.98, 0.25], [7.27, 5.16, 1.81], [6.7, 1.94, 14.18], [11.6, 5.64, 13.57], [11.59, 8.88, 3.93], [4.98, 2.57, 4.73], [5.0, 2.35, 10.76], [1.82, 7.5, 1.57], [7.84, 10.97, 5.43], [11.96, 9.02, 7.9], [2.93, 13.96, 3.81]]}}, "density": {"method": "The volume that VASP's r²SCAN+rVV10 gave after the learned potential's quench.", "known_error": "It was about 4% under the measured density in 32 chalcogenide glasses and films.", "g_per_cm3": 4.22}, "thermal_conductivity": {"method": "Calculated by the harmonic theory of Allen and Feldman, in r²SCAN+rVV10 without spin, by our plane-wave PAW DFT code. That relaxed the cell's atoms again at its volume, to 0.003 eV/Å, and found its force constants by perturbation theory, at 300 eV and Γ. They were interpolated to 4×4×4 wavevectors, with the long-ranged forces of the Born charges. A mode's diffusivity sums its couplings to the others by the heat flux, and we gave that sum's delta function a Gaussian's standard deviation of 0.4 meV, which is four spacings of the lower half of the modes. The modes have Bose–Einstein statistics, and the structure is frozen at every temperature. Anharmonicity, the long free paths of sound waves, any electrons' heat and a film's interfaces are left out.", "known_error": "It usually reads low, and it failed its check on changes. For about 35 chalcogenide glasses and films at room temperature, it gave a median of about 0.75 of the measured value, and 0.6 to 1.15 for eight in ten. Most bulk selenides read about 0.7, as did Ge₂Sb₂Te₅, the best-measured film, while one laboratory's films and two Te-rich glasses mostly read high. It followed the changes among bulk Ge–Ga–Se glasses, but among like tellurides it did worse than assuming none. Other temperatures are unchecked, and many such glasses soften or crystallise below 600 K.", "at_300_k_w_per_m_k": 0.149, "along_x_y_and_z_at_300_k_w_per_m_k": [0.123, 0.19, 0.134], "by_temperature_w_per_m_k": {"100 K": 0.13, "150 K": 0.14, "200 K": 0.145, "250 K": 0.147, "300 K": 0.149, "400 K": 0.15, "500 K": 0.151, "600 K": 0.152}}, "dielectric_response": {"method": "Perturbation theory in r²SCAN+rVV10 by our DFT code, on one shifted k-point, with the ions' part from the harmonic modes at Γ. One soft mode can dominate that part in a cell.", "known_error": "These weren't checked against measurements, and defect levels in a quenched cell's gap can inflate them. In 99 chalcogenide cells the electronic constant was a median 6% above that of a method in VASP, and the static one 9%.", "electronic_dielectric_constant": 6.63, "static_dielectric_constant": 9.32, "mean_born_charges_e": {"Ge": 2.43, "Se": -0.9}}, "run_times": ["r²SCAN+rVV10 relaxation, perturbation theory with a field and Allen–Feldman sums in our DFT code (100 atoms): 971 s on 16 vCPUs (AMD EPYC)."]}